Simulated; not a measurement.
{"formula": "Cu4ZnIn", "space_group": "F-43m", "property": "optical response and colour of a metal", "method": {"name": "r²SCAN", "program": "dft", "known_error": "In our tests on 21 metals, its reflectance near 633 nm missed the measured one by 4 percentage points in the median, but by 19 to 28 in copper, TiN and AuAl₂, and in an earlier test by 38 in VN."}, "notes": ["The spectrum is that of independent particles, without local fields or spin–orbit coupling. The free electrons' damping isn't calculated, but taken as 0.1 eV. The transitions between bands are smeared by 0.1 eV, and their lifetimes, which would smooth peaks and dips, are left out.", "A reflectance is a flat surface's at normal incidence, and the colour is that of its mirror reflection in daylight. They and ε are means over polarisations. The film is free-standing and has that mean ε, and the sunlight is AM1.5G. The sphere is far smaller than the wavelength, and a value for a range is a mean over photon energy.", "r²SCAN puts the filled d bands of Cu too high, so any transitions from them begin too low, in a true metal by some tenths of an eV.", "The lowest plasmon is taken as the first energy at which ε₁ rises through zero with an ε₂ under 2, or under 5 if that zero is sharp. The strongest peak of energy loss can lie far higher. Over 8 eV ε₁ often grazes zero, so the plasmon can be many eV wide, and another zero could have counted. Its energy hasn't been tested against measurement."], "values": {"unscreened_plasma_energy_of_free_electrons_eV": 7.76, "lowest_plasmon_eV": 12.0, "interband_onset_eV": null, "reflectance_percent": {"450 nm": 67, "550 nm": 63, "633 nm": 70, "650 nm": 71}, "permittivity_at_633_nm": {"ε1": -14, "ε2": 17}, "interband_ε2": {"0.5 eV": 105, "0.75 eV": 19, "1 eV": 6.7, "1.25 eV": 4.3, "1.5 eV": 13, "2 eV": 15, "3 eV": 9.8, "5 eV": 5.5}, "plasmonic_quality_−ε1/ε2_at_633_nm": 0.83, "colour_CIELAB": {"L*": 85, "a*": 3, "b*": -1, "C*": 3}, "sunlight_absorbed_by_an_opaque_piece_percent": 25, "daylight_through_a_10_nm_film_percent": 24, "absorption_of_a_small_sphere_in_water_um2_per_um3": {"400 to 700 nm": 15, "700 to 1350 nm": 4.0}, "mean_interband_ε2_from_800_to_2500_nm": 19}, "structure": {"cell": {"a": 6.894}, "sites": [["Cu", "16e", 0.6254, 0.6254, 0.6254], ["Zn", "4a", 0, 0, 0], ["In", "4c", 0.25, 0.25, 0.25]], "relaxed_in": "r²SCAN", "starting_structure": "a calculated one from the Alexandria database"}, "ground_state": {"method": "r²SCAN", "program": "dft", "energy_above_hull_meV_per_atom": 72, "magnetic_order": "none"}, "notes_on_the_results": {"notes": ["With the transitions between bands, the lowest plasmon lies at 12.00 eV, where the mean ε₁ rises through zero and ε₂, with the free electrons' part, is 1.3.", "Up to 8 eV, the mean ε₂ of the transitions between bands has local peaks of 24 at 1.8 eV and 7.8 at 4.3 eV. It is already over 1 at 0.3 eV, the lowest energy that is looked at, so no onset is given. A clear window, in which it stays under 1 just above the plasmon, is looked for only where the plasmon lies under 5 eV.", "Between 0.5 and 5 eV, a small sphere of it in water absorbs with its most prominent peak at 3.88 eV, where its cross-section for each volume is 75 μm² per μm³ and ε is −3.2 + 5.6i. By 5 eV that cross-section has risen further, to 96. The sphere's plasmon needs ε₁ near −3.5 and a small ε₂."]}, "run_times": {"this_property": ["r²SCAN single point with independent-particle optics (6 atoms, 9×9×9 k-mesh, 79 bands, k·p interpolation between the k-points): 33 s on 4 vCPUs (AMD EPYC)."]}}